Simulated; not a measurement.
{"formula": "SiSeS", "space_group": "C2/m", "property": "point defect", "of": {"defect": "interstitial H"}, "method": {"name": "HSE06 supercell at one k-point, with the atoms held where r²SCAN+rVV10 left them after a search in PBEsol, and corrected for its size", "program": "VASP 6.6.1, with our DFT code for the band gap and the permittivities, and pydefect 0.10.1 for the correction", "known_error": "Hydrogen's levels were 0.09 eV from measured ones on average in eight semiconductors, though in wide gaps it came out deep where a shallow state is also seen."}, "notes": ["Charges from +1 to −1 were calculated, in a supercell of 48 atoms whose images lie 11.4 Å apart. There, at one mean-value k-point, away from Γ, VASP relaxed eleven defect structures with PBEsol, and then, with r²SCAN+rVV10, the best at each charge that the defect held. A relaxation stops, often at its first step in the second functional, once it is predicted to gain under 4 meV more in the first or 8 meV in the second, and that gain is counted. One that runs out of steps may have up to 50 meV left. The size correction (after Kumagai and Oba) uses a static permittivity of 3.7 to 8.4 by axis.", "Only its likeliest places were calculated, so a lower one may have been missed. Only the nearest neighbours are listed, so longer bonds may be left out.", "The remaining notes are on the crystal's structure and ground state.", "The gap in r²SCAN+rVV10 is typically 20 to 30% too narrow, by our tests."], "caution": "Some of these results are doubtful; see the notes after them.", "values": {"host_band_gap_eV": 3.14, "stable_charges": [1, -1], "transition_levels": [{"charges": "+1/-1", "above_valence_band_eV": 1.85, "below_conduction_band_eV": 1.29}]}, "structure": {"cell": {"a": 11.296, "b": 5.684, "c": 5.688, "beta": 120.38}, "sites": [["Si", "4g", 0, 0.2439, 0], ["Se", "4i", 0.3734, 0, 0.6543], ["S", "4i", 0.1137, 0, 0.9046]], "relaxed_in": "r²SCAN+rVV10", "starting_structure": "a calculated one from the Open Quantum Materials Database"}, "ground_state": {"method": "r²SCAN+rVV10", "program": "our DFT code", "energy_above_hull_meV_per_atom": 15, "magnetic_order": "none"}, "notes_on_the_results": {"notes": ["VASP then ran HSE06 on three of the defect's structures and on the perfect cell, with the atoms held. Those are the states that were stable in r²SCAN or might become so, and the hybrid hasn't tested any other charge. The valence-band top is the perfect cell's highest level, moved by r²SCAN's step from its k-point to the true top, and the gap of 3.1 eV is HSE06's by our DFT code.", "As the Fermi level rises through the gap, the defect's charge goes from +1 to −1. (+1/−1) lies 1.85 eV above the valence-band top and 1.29 eV below the conduction-band bottom. It takes more than one electron at once (negative U), and there the charge 0 lies 0.49 eV higher.", "Counting from the valence-band top, the study from r²SCAN+rVV10's energies, in the same gap, has (+1/−1) at 1.77 eV.", "At a charge of +1, it has 1 S at 1.39 Å. At a charge of −1, it has 1 Si at 1.49 Å, and one Si atom has moved 0.7 Å towards it.", "HSE06 often makes so wide a gap too narrow, by a few tenths of an eV or, in the widest, by over 2 eV, so levels may lie further from one edge or both than is given, and one just inside the true gap may be missed."]}, "run_times": {"this_property": ["Our DFT code, r²SCAN single point, 2 runs (6 atoms): 7 s (60 k-points) and 10 s (245 k-points) on 4 vCPUs (AMD EPYC).", "Our DFT code, r²SCAN single point with band energies, 4 runs (6 atoms): from 6 s (60 k-points, bands at 15 k-points) to 10 s (60 k-points, bands at 118 k-points) on 4 vCPUs (AMD EPYC), summing to 30 s.", "Our DFT code, HSE06 single point with band energies, 2 runs (6 atoms, 60 k-points): 33 s (bands at 3 k-points) and 37 s (bands at 1 k-point) on 16 vCPUs (AMD EPYC).", "Our DFT code, r²SCAN DFPT Γ-point phonons, permittivity and Born charges with their ground state (6 atoms, 120 k-points, further k-points of its own for the field's response): 21 s on 16 vCPUs (AMD EPYC).", "pydefect, finite-size charge corrections, 13 runs: 2 to 3 s each on 4 vCPUs (AMD EPYC), summing to 34 s.", "Its runs, timed or not, include those on the perfect crystal, and the semilocal search for the defect's structures."]}}